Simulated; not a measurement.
{"formula": "Na3Bi", "space_group": "P6_3/mmc", "property": "dielectric response", "method": {"name": "r²SCAN perturbation theory for the field, and r²SCAN+rVV10 finite displacements for the vibrations, at 0 K", "program": "dft", "known_error": "In our tests against measurements, in r²SCAN, electronic permittivities were typically 5% off (81 crystals)."}, "notes": ["The remaining notes are on the crystal's structure and ground state.", "Without spin–orbit coupling, the gap in r²SCAN+rVV10 of a compound of Pb, Bi or Po can be far wider than the real one, as it is in PbTe and Bi₂Te₃.", "With spin–orbit coupling a gap in r²SCAN+rVV10 is usually too narrow, so it needn't be nearer the real one than the gap without."], "caution": "Some of these results are doubtful; see the notes after them.", "structure": {"cell": {"a": 5.397, "c": 9.601}, "sites": [["Na", "2b", 0, 0, 0.25], ["Na", "4f", "1/3", "2/3", 0.5832], ["Bi", "2c", "1/3", "2/3", 0.25]], "relaxed_in": "r²SCAN+rVV10", "starting_structure": "a measured one from the Crystallography Open Database"}, "values": {"static_permittivity": null, "electronic_permittivity": null, "ionic_permittivity": null, "refractive_index": null, "principal_refractive_indices": null, "birefringence": null, "reflectance_below_the_gap": null, "electronic_polarisability_Å3_per_formula_unit": null, "static_permittivity_tensor": null, "electronic_permittivity_tensor": null, "born_charges_e": null, "infrared_active_frequencies_cm-1": null, "permittivity_that_each_adds": null, "other_optical_frequencies_cm-1": null, "highest_polar_longitudinal_frequency_cm-1": null}, "ground_state": {"method": "r²SCAN+rVV10", "program": "dft", "energy_above_hull_meV_per_atom": 0, "magnetic_order": "none"}, "notes_on_the_results": {"notes": ["The numbers that follow are only as calculated, and are too unsure to count as results. In r²SCAN+rVV10 the least direct gap is only 0.28 eV, under our limit of 0.3 eV, below which the response to a field may not be converged.", "Electronic permittivity ε∞, with the ions held: 10.06 in the plane of a and b and 8.83 along c, with a mean of 9.65. Well below the gap and above the vibrations, the mean gives a refractive index of 3.107, and the birefringence is 0.200, with the lower index for a field along c. The least direct gap is only 0.28 eV in r²SCAN+rVV10, whose gaps are usually too narrow, and spin–orbit coupling is left out, so the electronic permittivity and the figures that follow from it may be far off.", "Born charges in e, as means over directions: Na1 +0.86 (principal values +0.34, +1.11 and +1.11), Na2 +0.97, Bi −2.80.", "Static permittivity, with the ions free and the cell held: 15.6 in the plane of a and b and 13.4 along c, with a mean of 14.9. Of the 5.21 that the ions add to the mean permittivity, 3.37 comes from the vibration at 98 cm⁻¹ (kinetic energy 79% Na and 21% Bi), 0.98 from that at 137 cm⁻¹ (86% Na and 14% Bi) and 0.55 from that at 70 cm⁻¹ (89% Na and 11% Bi). The polar vibrations' mean frequency, weighted by what each adds and taken over inverse squares, is 100 cm⁻¹.", "Optical vibrations at Γ, without the longitudinal shift, in cm⁻¹: 35 (×2), 63, 70*, 82, 84 (×2), 98* (×2), 126 (×2), 127 (×2), 137*, 142, 185, 187* (×2), 188 (×2), 197. Those marked * are infrared-active. The lowest optical vibration's kinetic energy is 90% Bi and 10% Na, and the highest one's 100% Na. With the field that a long polar wave brings, the polar vibrations reach 192 cm⁻¹ at most, so the highest frequency is still the 197 of one that isn't polar.", "Spin–orbit coupling closes the gap in r²SCAN+rVV10, so these values, which leave it out, may be far off."]}, "run_times": {"this_property": ["r²SCAN+rVV10 finite-difference Γ-point phonons with their ground state (8 atoms, 196 k-points): 35 s on 16 vCPUs (AMD EPYC).", "r²SCAN DFPT permittivity and Born charges with their ground state (8 atoms, 196 k-points, 726-point k-mesh for the density and further k-points of its own for the field's response): 45 s on 16 vCPUs (AMD EPYC).", "Together these used 21 vCPU-minutes."]}}